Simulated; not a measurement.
{"material": "amorphous B₀.₉Ti₀.₁O₁.₅₅ on InGaAs₂", "family": "amorphous insulators on silicon, germanium and other cubic channels", "design": {"channel": "InGaAs2", "host": "B", "guest": "Ti", "share": 0.1, "nitrogen": 0}, "what": "one cell of amorphous B₀.₉Ti₀.₁O₁.₅₅", "formula": "Ti5B46O79", "method": "Quenched from the melt with the learned potential PET-MAD, which also gave the vibrations, and relaxed with its cell in r²SCAN (our DFT code). The gap with vibrations is from one snapshot, so its difference from the gap at rest is noisy. A gap is at Γ. It passes over one filled level for every 20 anions, and up to as many empty ones that are spread over fewer than ten atoms. The optical permittivity is from r²SCAN in VASP.", "check_against_measurements": {"summary": "This method failed its check, against internal photoemission from one group on 12 channels and photoemission from seven groups on silicon. Between channels, a change in the insulator's conduction edge over the channel's valence edge was 0.68 eV off (root mean square), where 0.5 was allowed and predicting no change gives 0.70. A change of insulator was 0.69 eV off for electrons, against 0.64, and 0.87 for holes, against 0.92. Without silica, both were about twice as far off as predicting no change. Against internal photoemission, the conduction edges of insulators other than silica lay 0.5 eV too low on silicon, on average, and 0.5 eV too high on germanium. Barriers for holes were 0.7 eV too high on average, and Al₂O₃'s and HfO₂'s on silicon 0.9 to 2.3 eV too high. Nine of the alloy channels weren't compared, SiGe among them. The channel's gap, which the barrier for electrons subtracts, is unchecked, as are the density, the permittivity and the bonds.", "properties": {}}, "caveats": ["By our own rule, a cell is partly crystallised if its cations' strongest Bragg peak is over half a perfect crystal's. Glassy ones have 0.15 to 0.4 of it, and some lie between.", "The hybrid's gaps of these glasses can miss those of real films by about 2 eV either way. Silica's is 9.9 eV against a measured 8.9 (Afanas'ev and Stesmans, 2000)."], "quench_ps": 14.1, "partly_crystallised": false, "density_g_cm3": 1.746, "optical_permittivity_zz": 2.147, "gap_ev": {"r2scan": 4.612, "hse06": 5.962, "dielectric_dependent_pbe0": 9.113, "dielectric_dependent_pbe0_with_vibrations": 8.848}, "cations": {"B": {"anions_around": 2.978, "median_bond_angstrom": 1.366}, "Ti": {"anions_around": 4.6, "median_bond_angstrom": 1.834}}, "largest_force_left_ev_angstrom": 0.037, "structure_from_learned_potential": {"lattice_angstrom": [[12.347, 0.0, 0.0], [0.0, 12.347, 0.0], [0.0, 0.0, 12.347]], "sites_fractional": [["O", 0.5858, 0.8106, 0.3155], ["O", 0.0481, 0.9084, 0.0565], ["B", 0.3658, 0.659, 0.7897], ["O", 0.7532, 0.5127, 0.1488], ["O", 0.6336, 0.2686, 0.8482], ["B", 0.6195, 0.9236, 0.1146], ["O", 0.474, 0.1316, 0.676], ["O", 0.8052, 0.9065, 0.4391], ["O", 0.8791, 0.8846, 0.9659], ["B", 0.323, 0.7466, 0.0454], ["O", 0.6908, 0.4096, 0.7292], ["B", 0.9708, 0.0698, 0.5642], ["O", 0.6447, 0.45, 0.9122], ["B", 0.6631, 0.7421, 0.0311], ["O", 0.3736, 0.2552, 0.7723], ["B", 0.1189, 0.2931, 0.8122], ["O", 0.1279, 0.187, 0.779], ["B", 0.1705, 0.9152, 0.6716], ["B", 0.0903, 0.1006, 0.723], ["O", 0.403, 0.1243, 0.3777], ["B", 0.3273, 0.1059, 0.932], ["B", 0.2105, 0.5976, 0.1093], ["B", 0.0555, 0.4734, 0.1342], ["B", 0.4116, 0.7279, 0.6116], ["O", 0.2681, 0.6835, 0.8361], ["O", 0.2299, 0.7056, 0.0887], ["B", 0.1304, 0.4921, 0.314], ["O", 0.984, 0.7784, 0.849], ["O", 0.1742, 0.9127, 0.5614], ["B", 0.7868, 0.5905, 0.0782], ["B", 0.6658, 0.3033, 0.747], ["O", 0.5264, 0.608, 0.4264], ["O", 0.522, 0.9112, 0.1663], ["O", 0.998, 0.9962, 0.2559], ["O", 0.3931, 0.0766, 0.8455], ["O", 0.0969, 0.663, 0.751], ["O", 0.9084, 0.6218, 0.7656], ["O", 0.7868, 0.9964, 0.7735], ["B", 0.8844, 0.803, 0.8923], ["B", 0.2831, 0.6945, 0.4658], ["B", 0.2971, 0.2739, 0.8499], ["Ti", 0.561, 0.3482, 0.1761], ["O", 0.4719, 0.262, 0.2533], ["Ti", 0.6368, 0.6992, 0.3925], ["O", 0.5053, 0.7775, 0.6449], ["B", 0.6581, 0.198, 0.5611], ["B", 0.6959, 0.5266, 0.2438], ["O", 0.4145, 0.8983, 0.3216], ["O", 0.7948, 0.7469, 0.8606], ["O", 0.8639, 0.5616, 0.0041], ["O", 0.3305, 0.8534, 0.0194], ["O", 0.7164, 0.7519, 0.5067], ["O", 0.9955, 0.1072, 0.665], ["O", 0.9797, 0.4213, 0.0726], ["B", 0.1421, 0.9825, 0.4802], ["B", 0.1868, 0.7253, 0.7708], ["O", 0.3666, 0.6529, 0.6788], ["O", 0.2697, 0.5863, 0.4847], ["O", 0.1063, 0.6002, 0.3239], ["O", 0.6864, 0.2504, 0.2663], ["O", 0.5929, 0.6789, 0.9745], ["O", 0.8662, 0.3897, 0.9221], ["B", 0.2868, 0.9446, 0.063], ["O", 0.0252, 0.3462, 0.8314], ["B", 0.8391, 0.0115, 0.4373], ["B", 0.8985, 0.0435, 0.2488], ["B", 0.4101, 0.1745, 0.2769], ["O", 0.0483, 0.041, 0.4904], ["B", 0.4868, 0.6714, 0.9503], ["Ti", 0.0949, 0.9059, 0.1949], ["O", 0.3501, 0.1188, 0.2015], ["B", 0.2889, 0.4972, 0.422], ["O", 0.6745, 0.2321, 0.6628], ["O", 0.2866, 0.0369, 0.0057], ["O", 0.98, 0.04, 0.9288], ["O", 0.4584, 0.6438, 0.847], ["O", 0.1076, 0.5616, 0.0913], ["O", 0.6065, 0.3085, 0.0375], ["O", 0.2946, 0.2117, 0.9414], ["O", 0.8752, 0.2226, 0.8297], ["Ti", 0.8476, 0.0851, 0.8735], ["O", 0.2871, 0.5282, 0.1467], ["B", 0.7662, 0.0599, 0.0945], ["B", 0.4576, 0.5539, 0.3592], ["B", 0.9959, 0.6865, 0.7867], ["B", 0.5071, 0.8734, 0.2692], ["O", 0.7192, 0.6134, 0.3083], ["O", 0.0774, 0.4346, 0.2353], ["O", 0.6999, 0.2542, 0.4708], ["O", 0.7494, 0.6945, 0.0811], ["O", 0.6798, 0.0113, 0.1428], ["B", 0.9232, 0.3164, 0.8611], ["B", 0.6909, 0.2482, 0.3663], ["O", 0.2048, 0.44, 0.377], ["B", 0.7394, 0.9259, 0.7032], ["O", 0.6301, 0.9103, 0.7054], ["O", 0.8406, 0.065, 0.3405], ["B", 0.5206, 0.0653, 0.6028], ["O", 0.4576, 0.4461, 0.129], ["O", 0.2411, 0.9427, 0.1677], ["O", 0.4104, 0.6814, 0.0302], ["B", 0.7746, 0.8424, 0.5259], ["B", 0.9733, 0.9452, 0.9846], ["O", 0.2143, 0.3459, 0.8324], ["B", 0.3953, 0.523, 0.1747], ["O", 0.2198, 0.7456, 0.3904], ["O", 0.4368, 0.5908, 0.2555], ["B", 0.6283, 0.3413, 0.9351], ["O", 0.4881, 0.9601, 0.5892], ["O", 0.6518, 0.8518, 0.0381], ["Ti", 0.3247, 0.0141, 0.3086], ["O", 0.3603, 0.7544, 0.5175], ["B", 0.4152, 0.1518, 0.7661], ["O", 0.8653, 0.0671, 0.5311], ["O", 0.8621, 0.0728, 0.1488], ["O", 0.1982, 0.9905, 0.3865], ["B", 0.8083, 0.6486, 0.808], ["O", 0.7215, 0.584, 0.7985], ["O", 0.6031, 0.1051, 0.5389], ["B", 0.1369, 0.7062, 0.3281], ["B", 0.9057, 0.4577, 0.0001], ["O", 0.3933, 0.4698, 0.3972], ["O", 0.8033, 0.873, 0.6289], ["O", 0.1501, 0.008, 0.7288], ["B", 0.5422, 0.8807, 0.6441], ["O", 0.6203, 0.4522, 0.2703], ["O", 0.2006, 0.8259, 0.7291], ["O", 0.0813, 0.7787, 0.2658], ["O", 0.7611, 0.0945, 0.99], ["B", 0.6868, 0.4816, 0.8142]]}, "structure_after_r2scan": {"lattice_angstrom": [[12.799, -0.408, -0.32], [-0.408, 12.855, 0.16], [-0.32, 0.16, 11.583]], "sites_fractional": [["O", 0.542, 0.7725, 0.3231], ["O", 0.0561, 0.9458, 0.0531], ["B", 0.3879, 0.7218, 0.812], ["O", 0.7534, 0.5046, 0.1527], ["O", 0.633, 0.2858, 0.8284], ["B", 0.6459, 0.9217, 0.1377], ["O", 0.4499, 0.1812, 0.6644], ["O", 0.7552, 0.8844, 0.4363], ["O", 0.8915, 0.8984, 0.9554], ["B", 0.3306, 0.707, 0.0777], ["O", 0.7043, 0.4217, 0.7062], ["B", 0.9762, 0.0482, 0.5475], ["O", 0.6634, 0.4582, 0.8988], ["B", 0.6882, 0.7363, 0.0823], ["O", 0.3566, 0.2474, 0.8095], ["B", 0.1193, 0.2763, 0.8445], ["O", 0.1154, 0.1986, 0.7649], ["B", 0.1834, 0.9411, 0.6649], ["B", 0.0923, 0.1074, 0.7127], ["O", 0.3666, 0.1227, 0.3776], ["B", 0.3375, 0.0557, 0.9207], ["B", 0.2109, 0.5539, 0.1147], ["B", 0.04, 0.4561, 0.1478], ["B", 0.4216, 0.7763, 0.6076], ["O", 0.2915, 0.7336, 0.8541], ["O", 0.2352, 0.6585, 0.0969], ["B", 0.1055, 0.5076, 0.3375], ["O", 0.0003, 0.8012, 0.8509], ["O", 0.1847, 0.9333, 0.5468], ["B", 0.7969, 0.5803, 0.0822], ["B", 0.671, 0.3198, 0.7249], ["O", 0.5074, 0.5775, 0.4611], ["O", 0.5575, 0.9226, 0.1975], ["O", 0.9762, 0.962, 0.2602], ["O", 0.3977, 0.0696, 0.825], ["O", 0.1196, 0.6951, 0.7746], ["O", 0.9382, 0.6372, 0.7755], ["O", 0.7939, 0.0083, 0.7478], ["B", 0.9017, 0.8148, 0.8896], ["B", 0.2872, 0.7134, 0.4586], ["B", 0.2859, 0.2279, 0.8931], ["Ti", 0.5501, 0.3358, 0.1675], ["O", 0.4708, 0.2512, 0.2652], ["Ti", 0.6061, 0.6679, 0.3973], ["O", 0.5114, 0.8395, 0.6234], ["B", 0.6464, 0.215, 0.5349], ["B", 0.6862, 0.5119, 0.2402], ["O", 0.4232, 0.9065, 0.3251], ["O", 0.82, 0.7457, 0.8609], ["O", 0.8669, 0.5513, 0.0056], ["O", 0.3473, 0.8116, 0.0842], ["O", 0.6928, 0.7224, 0.512], ["O", 0.9956, 0.0905, 0.6541], ["O", 0.9577, 0.4085, 0.0861], ["B", 0.1392, 0.9888, 0.4564], ["B", 0.2059, 0.7632, 0.7856], ["O", 0.3888, 0.7128, 0.6949], ["O", 0.2646, 0.6164, 0.5036], ["O", 0.1032, 0.6122, 0.3103], ["O", 0.6766, 0.2293, 0.2263], ["O", 0.595, 0.6915, 0.0407], ["O", 0.8766, 0.3997, 0.8972], ["B", 0.3049, 0.906, 0.0697], ["O", 0.0393, 0.3371, 0.8633], ["B", 0.8194, 0.9722, 0.4255], ["B", 0.8871, 0.0118, 0.2357], ["B", 0.4118, 0.1618, 0.277], ["O", 0.0537, 0.0436, 0.4712], ["B", 0.4965, 0.6886, 0.9934], ["Ti", 0.0966, 0.9202, 0.2031], ["O", 0.3894, 0.092, 0.1886], ["B", 0.2575, 0.5182, 0.4602], ["O", 0.678, 0.2508, 0.6385], ["O", 0.331, 0.9598, 0.972], ["O", 0.9799, 0.0596, 0.9095], ["O", 0.4779, 0.7161, 0.8795], ["O", 0.1097, 0.5193, 0.0892], ["O", 0.593, 0.3212, 0.0205], ["O", 0.2835, 0.1364, 0.9566], ["O", 0.882, 0.2432, 0.7948], ["Ti", 0.8592, 0.1067, 0.8393], ["O", 0.2808, 0.4871, 0.1591], ["B", 0.7739, 0.0601, 0.0624], ["B", 0.4305, 0.5275, 0.3939], ["B", 0.0189, 0.7098, 0.799], ["B", 0.5082, 0.8654, 0.2814], ["O", 0.6838, 0.6012, 0.3007], ["O", 0.05, 0.4399, 0.2649], ["O", 0.7137, 0.2341, 0.4423], ["O", 0.776, 0.6821, 0.0865], ["O", 0.6808, 0.0154, 0.093], ["B", 0.9329, 0.3248, 0.8505], ["B", 0.6936, 0.229, 0.3319], ["O", 0.1622, 0.4688, 0.4298], ["B", 0.7265, 0.9494, 0.6801], ["O", 0.6308, 0.9871, 0.6486], ["O", 0.8179, 0.0228, 0.3201], ["B", 0.4864, 0.1163, 0.5879], ["O", 0.444, 0.4214, 0.1255], ["O", 0.2469, 0.9402, 0.157], ["O", 0.4143, 0.6501, 0.0576], ["B", 0.7336, 0.8203, 0.5316], ["B", 0.9777, 0.9694, 0.9754], ["O", 0.2106, 0.2967, 0.9073], ["B", 0.3869, 0.4842, 0.1847], ["O", 0.233, 0.7506, 0.3625], ["O", 0.4342, 0.5394, 0.2767], ["B", 0.6291, 0.3549, 0.918], ["O", 0.4575, 0.0115, 0.5879], ["O", 0.6992, 0.8358, 0.1197], ["Ti", 0.3285, 0.0022, 0.2962], ["O", 0.3655, 0.7783, 0.5048], ["B", 0.4032, 0.1644, 0.767], ["O", 0.8767, 0.0116, 0.5191], ["O", 0.8662, 0.0521, 0.1276], ["O", 0.1783, 0.984, 0.3481], ["B", 0.8378, 0.6539, 0.8085], ["O", 0.7562, 0.5854, 0.784], ["O", 0.5581, 0.1554, 0.5103], ["B", 0.1426, 0.7127, 0.3044], ["B", 0.902, 0.4527, 0.9965], ["O", 0.3463, 0.4709, 0.4392], ["O", 0.753, 0.8557, 0.6407], ["O", 0.1633, 0.0321, 0.7167], ["B", 0.5329, 0.9439, 0.618], ["O", 0.6235, 0.4262, 0.2659], ["O", 0.2114, 0.8587, 0.7323], ["O", 0.0883, 0.783, 0.2385], ["O", 0.7798, 0.1148, 0.9604], ["B", 0.7101, 0.4888, 0.7975]]}, "run_times": ["r²SCAN and HSE06 on the channel's crystal in our DFT code (8 atoms): 279 s on 16 vCPUs (AMD EPYC).", "melt, quench and vibrations of the glass with PET-MAD, 6 runs (130 atoms): 2,050 to 2,421 s each on 4 vCPUs (Intel Xeon).", "r²SCAN relaxation of the glass in our DFT code, 6 runs (130 atoms): 234 to 874 s each on 16 vCPUs (AMD EPYC).", "levels of the glass in our DFT code, once with HSE06 and twice with dielectric-dependent PBE0, 6 runs (130 atoms): 256 to 439 s each on 16 vCPUs (AMD EPYC).", "melt and quench of the insulator on the channel with PET-MAD, 10 runs (276 atoms): 1,134 to 2,236 s each on 16 vCPUs (AMD EPYC).", "r²SCAN relaxation of the stack in our DFT code, 10 runs (276 atoms): 348 to 703 s each on 16 vCPUs (AMD EPYC, Intel Xeon)."]}